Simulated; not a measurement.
{"fragment": "N", "formula": "N", "covered_by": "NH*, 4 in the cell, or 4.0 a nm²", "face": "Rh(111)", "about": "Part of a network of reactions for the thermal atomic layer deposition of Rh on itself. The slab was cut from the crystal at rev-vdW-DF2's lattice (a = 3.811 Å), and is 6.6 Å thick, with its lowest 50% of atoms held. In rev-vdW-DF2's tests of this slab with Cl, CO and an adatom, a finer k-mesh than the energies' moved an energy of adsorption by up to 0.01 eV (0.6%), a wider cell (where the site was the same) by 0.04 eV (2.1%), and more held layers by 0.06 eV (3.0%), where the percentages are of those energies' mean size. The clean slab has no moment in rev-vdW-DF2, but r²SCAN+rVV10 has a magnetic state that is 3 meV an atom lower, which isn't used.", "method": "Plane-wave PAW DFT in our DFT code. rev-vdW-DF2 made the structures and vibrations, from starts that learned potentials proposed, and r²SCAN+rVV10, optB88-vdW and RPBE are single points on those structures. optB88-vdW is close kin to rev-vdW-DF2, so their agreement shows little. RPBE has no dispersion, so it binds large fragments too weakly, to the slab and to each other. A star marks what is adsorbed. Energies are electronic, with no zero-point energy unless they say so. PET-MAD ran with D3 dispersion. The slab is Rh64, with its lowest 32 atoms held, in a cell of 1.01 nm² by 22.5 Å, with a dipole correction. Its k-mesh is 2×2 shifted for structures and 3×3 shifted for energies, which are extrapolated from a Gaussian smearing of 0.2 eV. Each energy had a search for lower electronic states. rev-vdW-DF2's also tested for a magnet, and the other methods have spin only where it found one. In a bond or a structure the slab's atoms are marked (s) and the layer's (l), and z is from the slab's highest atom under the layer alone. Atoms count as bonded within 1.22 times the sum of their covalent radii plus 0.1 Å, and hollows of different stacking aren't told apart. Wavenumbers are with the slab held still, so by the reduced mass the stretch of a bond to one of its atoms is too low, by up to about half where that atom is much the lighter. The layer is held still too, so the stretch of a heavy atom's bond to one of its light atoms can be several times too low. The layer's copies are spectators, and whatever the equation names is added to them. Every structure has that same count, which stay whole on the slab but are arranged anew, and its energy is taken against the layer alone, as its own search arranged it, which needn't be the lowest way. What is added can squeeze the spectators into the rest of a small cell, which can cost more than on a wide face at this coverage. Only a metal atom that is added, bare or in a complex, may bond to spectators, and not if one of its ligands is their like. Any other bond to one counts as another species, and so as another step. Whether such a layer would form, or last at a process's temperature, isn't tested here.", "the_layer_alone_in_rev-vdW-DF2": {"copies_by_their_bonds": {"N to 3 Rh": 4}}, "known_errors": ["Against 9 binding energies of H, O and small molecules on Ru, Rh and Ir, derived from measurements, the mean absolute error was 0.33 eV (29% of the mean size) in rev-vdW-DF2, 0.49 (43%) in r²SCAN+rVV10, 0.33 (29%) in optB88-vdW and 0.29 (25%) in RPBE. In rev-vdW-DF2, all of them were too strong. RPBE's error is mostly that of NH₃ and two alkanes, which it binds too weakly or not at all. In rev-vdW-DF2, 7 differences between them of over 0.2 eV (0.61 on average) were 25% off, and 100% had the right sign. So rev-vdW-DF2 missed our pass mark (0.2 eV and 25%, with differences under 50% off and 85% right in sign). Trends between faces are barely tested. No measured case had a halogen, a precursor or a large ligand, or was on Mo or a compound.", "That check is of clean faces. Among spectators only two values were checked, water's binding among O on Ru and CO's barrier to burning among O on Rh (with 0.44 of a layer, against the measured 0.5), and the mean absolute error was 0.18 eV (20% of the mean size) in rev-vdW-DF2, 0.33 (37%) in r²SCAN+rVV10, 0.18 (21%) in optB88-vdW and 0.27 (30%) in RPBE. These are too few for a pass.", "A lower arrangement may exist. A fragment that is no step's reactant has seldom had such a start.", "Of 161 random states and tops on covered faces, a search twice as long from another seed found one lower by over 0.1 eV for 29 (18%), by 1.12 eV at most, and only a higher one for 25. It found one for 1 of the 2 that had none.", "In 14 random cases with no spin in the narrower cells, VASP's r²SCAN+rVV10 gave the saddles' heights over their two ends within 0.008 eV of this program's on average (1.0% of their mean size), and 0.04 eV at worst."], "search": "The learned potential PET-MAD relaxed 56 starts, and then 32 changes to the lowest. Another learned potential relaxed the lowest again. DFT relaxed 4 of the proposed structures.", "reaction": "NH3(g) → N* + 1.5 H2(g)", "its_energy_eV": {"covered": {"rev-vdW-DF2": 0.47, "r²SCAN+rVV10": 0.5, "optB88-vdW": 0.48, "RPBE": 0.85, "range": "0.38 eV, 66% of their mean size (0.03 eV without RPBE)", "signs": "agree"}, "clean": {"rev-vdW-DF2": 0.35, "r²SCAN+rVV10": 0.34, "optB88-vdW": 0.36, "RPBE": 0.77}}, "rise_from_the_clean_face_eV": {"rev-vdW-DF2": 0.12, "r²SCAN+rVV10": 0.16, "optB88-vdW": 0.12, "RPBE": 0.08, "range": "0.08 eV, 67% of their mean size (0.04 eV without RPBE)", "signs": "agree"}, "in_rev-vdW-DF2": {"bonded": "N to 3 Rh", "bonded_on_the_clean_face": "N to 3 Rh", "bonds_to_the_slab_Å": {"N1–Rh(s)": [1.9, 1.9, 1.9]}, "bader_charge_e": -0.69, "work_function_eV": {"the_layer_alone": 4.18, "with_it": 4.24}, "wavenumbers_cm-1": "462 466 541", "to_the_nearest_spectators_Å": ["N1–N(l) 4.09", "N1–N(l) 4.11", "N1–N(l) 4.14"], "structure_Å": "N1 0.00 0.00 1.02; Rh(s) -1.38 -0.76 -0.04; Rh(s) 0.03 1.58 -0.02; Rh(s) 1.34 -0.83 -0.03; N(l) 4.01 0.78 1.21; N(l) -2.69 3.11 1.21; N(l) -1.28 -3.93 1.24"}, "run_times": ["a search for a fragment's layers with the learned potential PET-MAD (104 atoms): 1,187 s on 16 vCPUs (AMD EPYC).", "anneals by molecular dynamics, and relaxations with a learned potential, and not DFT (72 atoms): 93 s on one shared H100.", "relaxations with a learned potential, and not DFT, 2 runs (72 to 73 atoms): 1 s each on one shared H100.", "rev-vdW-DF2 relaxation of a slab in our DFT code, 8 runs (72 to 73 atoms): 32 to 50 s each on 16 vCPUs (AMD EPYC).", "rev-vdW-DF2 single point on a slab in our DFT code, with a search for lower electronic states, 3 runs (72 to 73 atoms): 18 to 224 s each on 16 vCPUs (AMD EPYC).", "a search for a fragment's poses with the learned potential PET-MAD (65 atoms): 45 s on 16 vCPUs (AMD EPYC).", "a search for a fragment's poses among spectators with the learned potential PET-MAD (73 atoms): 91 s on 16 vCPUs (AMD EPYC).", "r²SCAN+rVV10 single point on a slab in our DFT code, with a search for lower electronic states, 2 runs (72 to 73 atoms): 89 to 101 s each on 16 vCPUs (AMD EPYC).", "optB88-vdW single point on a slab in our DFT code, with a search for lower electronic states, 2 runs (72 to 73 atoms): 37 to 42 s each on 16 vCPUs (AMD EPYC).", "RPBE single point on a slab in our DFT code, with a search for lower electronic states, 2 runs (72 to 73 atoms): 25 to 30 s each on 16 vCPUs (AMD EPYC).", "rev-vdW-DF2 force constants of an adsorbate by finite differences in our DFT code (73 atoms): 65 s on 16 vCPUs (AMD EPYC)."]}